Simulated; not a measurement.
{"formula": "Ni9Pd2Pt", "space_group": "P4/mmm", "property": "relaxed structure and formation energy", "method": {"name": "r²SCAN", "program": "dft", "known_error": "On magnetic metals in our tests, it missed measured formation enthalpies by 0.08 eV per atom and volumes by 2% on average. Its competing phases and elements may have used any of our builds. Put on one zero, their energies agreed within 0.13 meV per atom in nine of ten, but about one magnetic run in fifty ended in another state."}, "notes": ["A learned potential took the relaxation's first steps, and DFT finished it. No distortion of lower symmetry was looked for, except any that an order of spins or orbitals brings, so the crystal may be unstable against one.", "The values with spin–orbit coupling rest on a further run, with no atom moved and the spins started along c. All the others leave it out.", "The hull is built from a list of measured and predicted phases of these elements, in the same method. Most of those were relaxed by a learned potential and then loosely by DFT, which in a few left the potential's cell as it was.", "In our tests the cohesive energies of 22 transition metals missed by 0.4 eV per atom on average, and a compound carries its elements' errors in proportion.", "The states at the Fermi level are averaged over about 0.1 eV.", "A label such as Ni1 counts that element's sites, in the structure's order.", "The formation energy is relative to ferromagnetic fcc Ni, fcc Pd (ferromagnetic in r²SCAN, unlike the real metal; the moments lower that metal by about 10 meV per Pd atom) and fcc Pt.", "Our list of phases has no other structure of this formula, so none was compared.", "r²SCAN can give a metal moments that are too large, or that the real one lacks, and can choose the wrong order."], "values": {"formation_energy_eV_per_atom": -0.007, "energy_above_hull_meV_per_atom": 28, "cohesive_energy_eV_per_atom": 4.65, "band_gap_eV": 0.0, "states_at_fermi_level_per_eV_per_atom": 1.25, "unenhanced_sommerfeld_coefficient_mJ_per_K2_per_mol_of_atoms": 2.94, "density_g_per_cm3": 10.98, "volume_Å3_per_atom": 11.79, "magnetic_order": "ferromagnetic", "kind_of_order_is_decided_in_this_method": true, "net_moment_μB_per_formula_unit": 8.36, "formation_energy_with_spin_orbit_eV_per_atom": -0.006, "band_gap_with_spin_orbit_eV": 0.0, "states_at_fermi_level_with_spin_orbit_per_eV_per_atom": 1.26, "dimensions_of_bonding": 3, "is_polar": false, "nearest_neighbours_Å": {"Ni–Ni": 2.55, "Ni–Pd": 2.55, "Ni–Pt": 2.56}, "neighbours": {"Ni1": "8 Ni at 2.56 Å and 4 Pt at 2.56 Å [cuboctahedron]", "Ni2": "4 Pd at 2.55 Å and 8 Ni (4 at 2.55 and 4 at 2.56 Å) [cuboctahedron]", "Ni3": "8 Ni at 2.55 Å and 4 Pd at 2.56 Å [cuboctahedron]", "Ni4": "8 Ni (2 at 2.55 and 6 at 2.56 Å), 2 Pt at 2.56 Å and 2 Pd at 2.56 Å [cuboctahedron]", "Pd": "12 Ni (4 at 2.55 and 8 at 2.56 Å) [cuboctahedron]", "Pt": "12 Ni at 2.56 Å [cuboctahedron]"}, "shortest_distances_of_other_pairs_Å": {"Pd–Pd": 3.59, "Pt–Pt": 3.62, "Pd–Pt": 3.62}, "lowest_mixture_of_other_formulas": [{"formula": "Ni", "share_of_atoms": 0.444}, {"formula": "Ni3Pt", "space_group": "Pm-3m", "share_of_atoms": 0.333, "formation_energy_eV_per_atom": -0.09, "structure_is_from": "the Materials Project"}, {"formula": "NiPd3", "space_group": "P4/mmm", "share_of_atoms": 0.222, "formation_energy_eV_per_atom": -0.023, "structure_is_by_analogy": true}], "energy_above_that_mixture_meV_per_atom": 28}, "structure": {"cell": {"a": 3.616, "c": 10.826}, "sites": [["Ni", "1a", 0, 0, 0], ["Ni", "2e", 0, 0.5, 0.5], ["Ni", "2g", 0, 0, 0.3333], ["Ni", "4i", 0, 0.5, 0.1668], ["Pd", "2h", 0.5, 0.5, 0.3342], ["Pt", "1c", 0.5, 0.5, 0]], "relaxed_in": "r²SCAN", "before_relaxation": {"source": "a calculated one from the Alexandria database", "space_group": "P4/mmm", "cell": {"a": 3.651, "c": 10.959}, "sites": [["Ni", "1a", 0, 0, 0], ["Ni", "2e", 0, 0.5, 0.5], ["Ni", "2g", 0, 0, 0.3335], ["Ni", "4i", 0, 0.5, 0.1666], ["Pd", "2h", 0.5, 0.5, 0.3339], ["Pt", "1c", 0.5, 0.5, 0]]}}, "run_times": {"relaxation_and_ground_state": ["The learned potential PET-OMat, first guess at the structure, which DFT may not use (12 atoms): 11 s on 4 vCPUs (AMD EPYC).", "r²SCAN single point, 20 runs (12 atoms): from 12 s (256 k-points, light settings) to 62 s (256 k-points, spin-polarised, light settings) on 4 vCPUs (Intel Xeon), summing to 12 min.", "r²SCAN single point, 11 runs (spin-polarised): from 16 s (12 atoms, 588 k-points) to 2.1 min (24 atoms, 128 k-points, light settings) on 16 vCPUs, summing to 12 min.", "r²SCAN relaxation, 4 runs (spin-polarised): from 24 s (12 atoms, 256 k-points, 5 steps) to 66 s (24 atoms, 128 k-points, 5 steps) on 16 vCPUs (Intel Xeon), summing to 2.5 min.", "r²SCAN single point with band energies (12 atoms, 588 k-points, bands at 170 k-points, spin-polarised): 27 s on 16 vCPUs (Intel Xeon).", "r²SCAN single point with density of states (12 atoms, 128 k-points, 1,024-point k-mesh for the density of states, spin-polarised): 10 s on 16 vCPUs (AMD EPYC).", "r²SCAN+SOC single point with density of states (12 atoms, 128 k-points, 1,024-point k-mesh for the density of states): 46 s on 16 vCPUs (Intel Xeon).", "Together these used 5.0 vCPU-hours."]}}